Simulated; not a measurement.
{"formula": "KMnF3", "space_group": "Pm-3m", "property": "the elastic constants, and the bulk, shear and Young's moduli, in a hybrid", "method": {"name": "small strains in a hybrid, starting from the crystal as relaxed in PBE0", "program": "dft", "run_in": "PBE0", "as_run": ["The DFT code strained the relaxed crystal in PBE0. Its stresses aren't corrected for its coarse k-mesh, since r²SCAN may not hold this insulator's state."], "in_general": "The crystal is strained slightly along each independent direction, in the hybrid that relaxed it and its own magnetic order. Each cell's atoms are relaxed on a coarse k-mesh, and r²SCAN's change of stress on a fine one corrects for that, except in a magnetic or correlated insulator, or where a strain nearly closes r²SCAN's gap. The moduli are Hill's means at 0 K. The DFT code relaxes the crystal and each strained cell's atoms, and gives the stresses. Our own scripts combine them and fit the constants."}, "notes": ["The DFT code strained the relaxed crystal in PBE0. Its stresses aren't corrected for its coarse k-mesh, since r²SCAN may not hold this insulator's state."], "structure": {"cell": {"a": 4.208}, "sites": [["K", "1a", 0, 0, 0], ["Mn", "1b", 0.5, 0.5, 0.5], ["F", "3c", 0, 0.5, 0.5]], "relaxed_in": "PBE0", "starting_structure": "a measured one from the Crystallography Open Database"}, "values": {"bulk_modulus_in_GPa": 66, "shear_modulus_in_GPa": 30, "Young's_modulus_in_GPa": 79}, "notes_on_the_results": {"notes": ["Elastic constants in GPa (atoms relaxed under strains of about 1%): C₁₁ = 119, C₁₂ = 39.9, C₄₄ = 25.5.", "A polycrystal, by Hill's mean: bulk modulus 66.4 GPa, shear modulus 30.4 GPa, Young's modulus 79.2 GPa, Poisson's ratio 0.30."]}, "run_times": {"this_calculation": ["PBE0 relaxation in a fixed cell for the elastic constants, 3 runs (10 atoms, 3×3×3 k-mesh, spin-polarised, 1 step): 7 to 8 s each on 16 vCPUs, summing to 23 s."]}}